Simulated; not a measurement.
{"formula": "ZrPd5In4", "space_group": "P4/mmm", "property": "orbital make-up of the electronic states", "method": {"name": "r²SCAN, with Löwdin's projections of the states", "program": "our DFT code", "known_error": "In our tests on 61 crystals, our DFT code and VASP agreed within 0.05 eV on a centre and 1 point on a share nine times in ten, but another choice of orbitals often changes a share by 10 to 60% of itself, and typically moves a centre by 0.1 eV, or by 0.3 for an early metal's d and 0.7 for a metal's p."}, "notes": ["Our DFT code projects the states on free atoms' orbitals, made orthogonal by Löwdin's method, and our own script averages over energy, so counts and shares are approximate.", "A shell's centre is the mean energy of the middle 80% of its filled states, over all its element's atoms, and its marks are the means around their 10% and 90% points. Its count includes its share of the bonds, so a formally empty shell has one too.", "Energies are from the Fermi level, and states are counted down to −12 eV, or −17 for Zr 4d, In 5s and In 5p. A shell may have gaps between its marks, so its centre is a mean and needn't be a level. Weight in a distant band can pull a mark far out, and the centre too.", "Densities of states are of both spins, and are converged to about 5%, except beside narrow peaks and in dips. Those at the Fermi level are averaged over about 0.1 eV, so beside a steep edge they take in its tail.", "The rest of the states lies in shells that aren't named, such as most elements' outer s, or in no orbital, as between the atoms. Most metals' empty p shells aren't projected on, so their neighbours' counts and shares take in part of that weight.", "These states are calculated without spin–orbit coupling, which would split In 5p."], "structure": {"cell": {"a": 3.346, "c": 15.925}, "sites": [["Zr", "1a", 0, 0, 0], ["Pd", "1d", 0.5, 0.5, 0.5], ["Pd", "2h", 0.5, 0.5, 0.0951], ["Pd", "2h", 0.5, 0.5, 0.3029], ["In", "2g", 0, 0, 0.201], ["In", "2g", 0, 0, 0.4003]], "relaxed_in": "r²SCAN", "starting_structure": "a calculated one from the Alexandria database"}, "values": {"filled_shells": {"Zr 4d": {"electrons_per_atom": 2.8, "centre_eV": -3.0, "lower_mark_eV": -5.1, "upper_mark_eV": -0.4}, "Pd 4d": {"electrons_per_atom": 9.3, "centre_eV": -3.45, "lower_mark_eV": -4.9, "upper_mark_eV": -2.0}, "In 5s": {"electrons_per_atom": 1.0, "centre_eV": -6.52, "lower_mark_eV": -8.8, "upper_mark_eV": -1.8}, "In 5p": {"electrons_per_atom": 2.1, "centre_eV": -3.73, "lower_mark_eV": -7.4, "upper_mark_eV": -0.6}}, "states_at_the_fermi_level_per_eV_per_atom": 0.39, "mean_states_per_eV_per_atom_in_ranges_from_the_fermi_level": {"−1.5 to 0 eV": 0.46, "−0.3 to 0 eV": 0.39, "0 to 0.3 eV": 0.36, "0 to 1.5 eV": 0.45}, "shares_at_the_fermi_level_percent": {"In 5p": 34, "Pd 4d": 27, "Zr 4d": 21, "In 5s": 9, "the rest": 9}, "states_at_the_fermi_level_per_eV_per_atom_of_its_element": {"Zr 4d": 0.82, "Pd 4d": 0.21, "In 5s": 0.09, "In 5p": 0.33}}, "ground_state": {"method": "r²SCAN", "program": "our DFT code", "energy_above_hull_meV_per_atom": 68, "magnetic_order": "none"}, "notes_on_the_results": {"notes": ["Within 1.5 eV of the Fermi level the density of states, per eV and atom and averaged over about 0.1 eV, is highest (0.52) at +0.60 eV. Within 1.5 eV of the Fermi level it is lowest (0.35) at +0.20 eV."]}, "run_times": {"this_property": ["Our DFT code, r²SCAN single point with density of states (10 atoms, 363 k-points, 2,000-point k-mesh for the density of states): 13 s on 16 vCPUs (AMD EPYC)."]}}